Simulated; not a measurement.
{"series": "surface segregation, as the face changes (dopant: Pb; crystal: Si; cover: H)", "what_changes": "the face", "about": "These values are gathered from the members' own records, and the series may have further members that aren't given here. A pair of members is compared in the methods that have both. The methods disagree on it if two put it in opposite orders, each by more than any stated margin, and it's otherwise too close to tell if one is within that margin. Signs are counted likewise. A percentage is null where the mean size is within the margin. Agreement between methods doesn't show that they're right.", "quantities": [{"quantity": "the segregation energy from a deep layer to the lowest site in the outermost layer of the atoms that it replaces, with any cover left in place, in eV", "methods_and_checks": ["Plane-wave PAW DFT on slabs in the DFT code, with no zero-point terms. The structures were relaxed with r²SCAN+rVV10, and any other method is a single point on those. This sort of step missed our check against measurements. Against 6 measured segregation enthalpies on Si(001) and Ge(001), r²SCAN+rVV10 was off by 0.29 eV on average (53% of their mean size), and too low in 4. On the same structures the error was 0.30 eV (53%) in HSE06-D3(BJ), 0.26 eV (47%) in rev-vdW-DF2, 0.28 eV (51%) in RPBE. Of 9 differences over 0.3 eV between those cases, r²SCAN+rVV10 had the right sign in 8, and was off by 0.39 eV (72%) on average. The references are all one laboratory's, from growth that may not have reached equilibrium, and no compound was checked. RPBE has no dispersion term, so can put a state that dispersion binds, as it does a large adsorbed molecule, far too high. The methods' agreement is therefore also counted without it. "], "members": [{"member": "(110)", "r²SCAN+rVV10": 0.11, "HSE06-D3(BJ)": 0.17, "rev-vdW-DF2": 0.06, "RPBE": 0.06, "ωB97M-V": 0.14}, {"member": "(111)", "r²SCAN+rVV10": 0.17, "HSE06-D3(BJ)": 0.22, "rev-vdW-DF2": 0.14, "RPBE": 0.13}], "agreement": {"margin": 0.03, "all methods but RPBE": {"on_each_member's_sign": {"agree": 2, "disagree": 0}, "on_each_pair's_order": {"agree": 1, "disagree": 0}}, "all methods": {"on_each_member's_sign": {"agree": 2, "disagree": 0}, "on_each_pair's_order": {"agree": 1, "disagree": 0}}, "HSE06-D3(BJ) against r²SCAN+rVV10": {"on_each_member's_sign": {"agree": 2, "disagree": 0}, "on_each_pair's_order": {"agree": 1, "disagree": 0}, "mean_difference": 0.055, "mean_absolute_difference_as_percent_of_the_mean_size": 39.3, "mean_absolute_difference_in_changes_between_members_as_percent_of_their_mean_size": 16.7}, "rev-vdW-DF2 against r²SCAN+rVV10": {"on_each_member's_sign": {"agree": 2, "disagree": 0}, "on_each_pair's_order": {"agree": 1, "disagree": 0}, "mean_difference": -0.04, "mean_absolute_difference_as_percent_of_the_mean_size": 28.6, "mean_absolute_difference_in_changes_between_members_as_percent_of_their_mean_size": 33.3}, "RPBE against r²SCAN+rVV10": {"on_each_member's_sign": {"agree": 2, "disagree": 0}, "on_each_pair's_order": {"agree": 1, "disagree": 0}, "mean_difference": -0.045, "mean_absolute_difference_as_percent_of_the_mean_size": 32.1, "mean_absolute_difference_in_changes_between_members_as_percent_of_their_mean_size": 16.7}}}, {"quantity": "the segregation energy from a deep layer to the lowest site in the second outermost layer of the atoms that it replaces, with any cover left in place, in eV", "methods_and_checks": ["Plane-wave PAW DFT on slabs in the DFT code, with no zero-point terms. The structures were relaxed with r²SCAN+rVV10, and any other method is a single point on those. This sort of step missed our check against measurements. Against 6 measured segregation enthalpies on Si(001) and Ge(001), r²SCAN+rVV10 was off by 0.29 eV on average (53% of their mean size), and too low in 4. On the same structures the error was 0.30 eV (53%) in HSE06-D3(BJ), 0.26 eV (47%) in rev-vdW-DF2, 0.28 eV (51%) in RPBE. Of 9 differences over 0.3 eV between those cases, r²SCAN+rVV10 had the right sign in 8, and was off by 0.39 eV (72%) on average. The references are all one laboratory's, from growth that may not have reached equilibrium, and no compound was checked. RPBE has no dispersion term, so can put a state that dispersion binds, as it does a large adsorbed molecule, far too high. The methods' agreement is therefore also counted without it. "], "members": [{"member": "(110)", "r²SCAN+rVV10": -0.14, "HSE06-D3(BJ)": -0.09, "rev-vdW-DF2": -0.16, "RPBE": -0.16, "ωB97M-V": -0.14}, {"member": "(111)", "r²SCAN+rVV10": -0.07, "HSE06-D3(BJ)": 0.0, "rev-vdW-DF2": -0.08, "RPBE": -0.07}], "agreement": {"margin": 0.03, "all methods but RPBE": {"on_each_member's_sign": {"agree": 1, "disagree": 0, "too_close_to_tell": 1}, "on_each_pair's_order": {"agree": 1, "disagree": 0}}, "all methods": {"on_each_member's_sign": {"agree": 1, "disagree": 0, "too_close_to_tell": 1}, "on_each_pair's_order": {"agree": 1, "disagree": 0}}, "HSE06-D3(BJ) against r²SCAN+rVV10": {"on_each_member's_sign": {"agree": 1, "disagree": 0, "too_close_to_tell": 1}, "on_each_pair's_order": {"agree": 1, "disagree": 0}, "mean_difference": 0.06, "mean_absolute_difference_as_percent_of_the_mean_size": 57.1, "mean_absolute_difference_in_changes_between_members_as_percent_of_their_mean_size": 28.6}, "rev-vdW-DF2 against r²SCAN+rVV10": {"on_each_member's_sign": {"agree": 2, "disagree": 0}, "on_each_pair's_order": {"agree": 1, "disagree": 0}, "mean_difference": -0.015, "mean_absolute_difference_as_percent_of_the_mean_size": 14.3, "mean_absolute_difference_in_changes_between_members_as_percent_of_their_mean_size": 14.3}, "RPBE against r²SCAN+rVV10": {"on_each_member's_sign": {"agree": 2, "disagree": 0}, "on_each_pair's_order": {"agree": 1, "disagree": 0}, "mean_difference": -0.01, "mean_absolute_difference_as_percent_of_the_mean_size": 9.5, "mean_absolute_difference_in_changes_between_members_as_percent_of_their_mean_size": 28.6}}}]}